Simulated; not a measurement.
{"formula": "PrAgPb", "space_group": "P6_3mc", "property": "Seebeck coefficient against doping and temperature", "of": {"carriers": "holes"}, "method": {"name": "Boltzmann equation at a constant relaxation time, on HSE06's bands without spin–orbit coupling, as our own script fitted them to its levels and r²SCAN's", "program": "Our DFT code and BoltzTraP2 26.3.1", "known_error": "In our tests on five undoped semimetals at 300 K, it had the wrong sign in two, and missed the measured coefficients by 8 to 79 μV/K, while it gave another, Fe₂VAl, a false gap of about 1 eV. In later tests with our DFT code on ScAs and WSi₂, whose bands overlap by over 1 eV, it had the right signs, and missed their small coefficients by up to 7 μV/K. Our only test on a doped crystal whose bands overlap by over 0.1 eV in r²SCAN was Cu₃SbSe₄, which is really a semiconductor, and there it missed measured coefficients by up to 370 μV/K. Those tests were with spin–orbit coupling."}, "notes": ["BoltzTraP2 interpolated the bands from 660 k-points that symmetry leaves distinct, and misses further points near the edges by about 3 meV.", "Each mass is that of one parabolic band with as many holes and the same conductivity or Seebeck coefficient. Those are of the holes alone, and count the undoped crystal's own among them.", "The values without an axis are for grains of all orientations side by side.", "While one sign of carrier conducts, the coefficient depends on how the relaxation time changes with energy, and not on its length. The second set of values has scattering in proportion to the density of states, which in doped crystals missed measurements by more, nearly always falling short, and sometimes had the wrong sign. Among undoped semimetals it had the measured sign in CoSi, NbP, NbAs, TaAs and ScAs, but on r²SCAN's bands not in Fe₂VAl.", "Doping only moves the Fermi level in the static crystal's bands, which is crude at 10²¹ per cm³. Phonon drag and polarons are left out, and whether the crystal can be so doped or so heated isn't calculated.", "The remaining notes are on the crystal's structure and ground state.", "Pr is calculated as trivalent, with its 4f electrons held in the core, so their moment and levels are left out. Its PAW file is pslibrary's, regenerated with an added f projector that was set by agreement with VASP.", "The ground state's values with spin–orbit coupling are our DFT code's without it, plus the changes that VASP finds in r²SCAN, since our DFT code can't add it with our PAW files that hold 4f electrons in the core."], "caution": "Some of these results are doubtful; see the notes after them.", "values": {"net_doping_per_cm3": [1e+18, 1e+19, 1e+20, 1e+21], "seebeck_coefficient_microvolt_per_K": {"300 K": [-16, -16, -15, 8], "600 K": [-25, -25, -20, 19], "900 K": [-28, -28, -22, 30]}, "seebeck_coefficient_with_scattering_by_density_of_states_microvolt_per_K": {"300 K": [32, 32, 42, -32], "600 K": [65, 65, 63, -53], "900 K": [60, 59, 52, -54]}, "seebeck_coefficient_by_axis_microvolt_per_K": {"a": {"300 K": [-14, -14, -13, 3], "600 K": [-20, -20, -17, 9], "900 K": [-22, -21, -18, 17]}, "c": {"300 K": [-29, -29, -25, 25], "600 K": [-50, -49, -39, 50], "900 K": [-58, -57, -45, 70]}}, "conductivity_over_relaxation_time_1e18_per_ohm_m_s": {"300 K": [56, 56, 53, 57], "600 K": [56, 56, 54, 59], "900 K": [58, 58, 56, 61]}, "conductivity_over_relaxation_time_by_axis_1e18_per_ohm_m_s": {"a": {"300 K": [71, 70, 67, 65], "600 K": [71, 70, 68, 68], "900 K": [72, 71, 70, 70]}, "c": {"300 K": [26, 26, 24, 42], "600 K": [28, 28, 26, 43], "900 K": [30, 30, 29, 43]}}, "undoped_seebeck_coefficient_microvolt_per_K": {"300 K": -16, "600 K": -25, "900 K": -28}, "undoped_seebeck_coefficient_with_scattering_by_density_of_states_microvolt_per_K": {"300 K": 31, "600 K": 65, "900 K": 60}, "undoped_seebeck_coefficient_by_axis_microvolt_per_K": {"a": {"300 K": -14, "600 K": -20, "900 K": -22}, "c": {"300 K": -29, "600 K": -50, "900 K": -58}}, "undoped_conductivity_over_relaxation_time_1e18_per_ohm_m_s": {"300 K": 56, "600 K": 56, "900 K": 58}, "undoped_conductivity_over_relaxation_time_by_axis_1e18_per_ohm_m_s": {"a": {"300 K": 71, "600 K": 71, "900 K": 72}, "c": {"300 K": 26, "600 K": 28, "900 K": 31}}, "undoped_carriers_of_each_sign_per_cm3": {"300 K": 2.4e+20, "600 K": 2.6e+20, "900 K": 3.1e+20}, "fermi_level_below_the_valence_band_top_eV": {"300 K": [0.66, 0.66, 0.68, 1.09], "600 K": [0.68, 0.68, 0.7, 1.07], "900 K": [0.7, 0.7, 0.73, 1.05]}, "conductivity_mass_in_electron_masses": {"300 K": [0.18, 0.18, 0.18, 0.49], "600 K": [0.19, 0.19, 0.2, 0.47], "900 K": [0.21, 0.21, 0.22, 0.46]}, "seebeck_mass_in_electron_masses": {"300 K": [0.16, 0.16, 0.17, 0.27], "600 K": [0.17, 0.17, 0.17, 0.32], "900 K": [0.17, 0.17, 0.17, 0.36]}, "highest_power_factor_over_relaxation_time_1e10_W_per_m_K2_s": {"300 K": 0.38, "600 K": 2.1, "900 K": 5.4}, "doping_at_that_power_factor_per_cm3": {"300 K": 1e+21, "600 K": 1e+21, "900 K": 1e+21}, "seebeck_coefficient_at_that_power_factor_microvolt_per_K": {"300 K": 8, "600 K": 19, "900 K": 30}, "overlap_of_these_bands_eV": 0.76}, "structure": {"cell": {"a": 4.874, "c": 7.8}, "sites": [["Pr", "2a", 0, 0, 0], ["Ag", "2b", "1/3", "2/3", 0.1923], ["Pb", "2b", "1/3", "2/3", 0.7813]], "relaxed_in": "r²SCAN", "starting_structure": "a calculated one from the Materials Project"}, "ground_state": {"method": "r²SCAN", "program": "our DFT code", "energy_above_hull_meV_per_atom": 0, "magnetic_order_without_4f_moments": "none"}, "notes_on_the_results": {"notes": ["The bands are r²SCAN's, corrected by a fit to HSE06's own levels at 97 k-points. Near the edges the fit misses a point that is left out of it by about 19 meV, on average.", "The bands have an overlap of 0.76 eV, against an overlap of 0.69 eV in r²SCAN. A narrow gap or an overlap can change much with the method, and these results with it. The 4f electrons of Pr are held in the core. That leaves out their moments, which would scatter the carriers, and their levels, which may lie in the gap and trap them.", "Within 0.3 eV of their top, the valence bands have maxima at a point near k = (0, 0, 0.12) (2 valleys, shared by 2 bands). Here k is in the reciprocal axes of the conventional cell. Valleys with a barrier of under 15 meV between them count as one.", "These bands leave out spin–orbit coupling, which our DFT code can't give with the PAW files that we made to hold 4f in the core. It would change the coefficient wherever it splits or moves a band's edge, and may well split the holes', which several bands share. In VASP's r²SCAN, the bands have an overlap of 0.71 eV with it, and an overlap of 0.68 eV without.", "If the real crystal has a gap, even HSE06 may leave it too narrow or closed, since the structure was relaxed without one, which can move the bonds that set it.", "The undoped crystal's own electrons and holes change the coefficient by 10 μV/K or more up to 10²⁰ per cm³ at 300 K, up to 10²⁰ at 600 K and up to 10²⁰ at 900 K, and the second set's often at heavier doping and lower temperature too. Those values, of which some even have their sign reversed, hang on the overlap, and on giving electrons and holes the same relaxation time.", "The undoped values hang on the overlap, and the coefficient above all on the assumption that electrons and holes have the same relaxation time. At 300, 600 and 900 K the two sets disagree even in its sign, so the bands alone don't settle it.", "The highest power factor is sought among the dopings of 10¹⁷ to 10²¹ per cm³ that give the coefficient the carriers' own sign, and leave the Fermi level within 0.5 eV of the overlap. At 300, 600 and 900 K it is still rising at one of those limits. At 300, 600 and 900 K its coefficient is under 100 μV/K in size, so the carriers' own conduction of heat would leave a poor thermoelectric.", "The remaining notes are on the crystal's structure and ground state.", "Learned potentials relaxed some other structures of this formula and put them higher, and DFT didn't calculate them, so one may still be lower."]}, "run_times": {"this_property": ["Our DFT code, r²SCAN single point with band energies, 6 runs (6 atoms, 486 k-points): from 9 s (bands at 4 k-points) to 30 s (bands at 175 k-points) on 4 vCPUs (AMD EPYC), summing to 89 s.", "Our DFT code, r²SCAN single point with band energies, 2 runs (6 atoms, 486 k-points): 9 s (bands at 246 k-points) and 14 s (bands at 241 k-points) on 16 vCPUs (AMD EPYC).", "Gaussian-process model of a hybrid's correction to the bands, 5 runs: 1 to 3 s each on 4 vCPUs (AMD EPYC), summing to 11 s.", "Our DFT code, HSE06 single point with band energies, 4 runs (6 atoms, 75 k-points, light settings): from 2.5 min (bands at 20 k-points) to 3.6 min (bands at 27 k-points) on 16 vCPUs (AMD EPYC), summing to 12 min.", "BoltzTraP2, band interpolation and Boltzmann transport (6 atoms, 11 bands, 660 irreducible k-points): 34 s on 4 vCPUs (AMD EPYC).", "BoltzTraP2, band interpolation and search for valleys (6 atoms, 11 bands, 660 irreducible k-points): 27 s on 4 vCPUs (AMD EPYC).", "Together these used 3.4 vCPU-hours."]}}